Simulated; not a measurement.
{"formula": "HfTi2Ni4As4", "space_group": "Pm", "property": "plasma frequency and Fermi velocity", "method": {"name": "r²SCAN", "program": "The DFT code and BoltzTraP2 26.3.1", "known_error": "In our tests on 28 metals, its plasma frequencies missed the measured ones by 13% in the median and were mostly too high, most of all in the magnets Fe and FeSn, at 1.7 and 2.6 times the measured."}, "notes": ["BoltzTraP2 interpolated the bands from 910 irreducible k-points. The sums over the Fermi surface are at 300 K, without spin–orbit coupling. The plasma frequency is Drude's, unscreened. All electrons are taken to have one mean free path λ, which isn't calculated. Correlations that make electrons heavier are left out."], "caution": "Some of these results are doubtful; see the notes after them.", "values": {"plasma_frequency_eV": 1.0, "rms_fermi_velocity_1e5_m_per_s": 1.86, "resistivity_times_mean_free_path_1e-16_ohm_m2": 96.6, "lowest_plasma_frequency_eV": 0.76, "highest_plasma_frequency_eV": 1.19, "resistivity_times_mean_free_path_along_best_axis_1e-16_ohm_m2": 64.9, "resistivity_times_mean_free_path_along_worst_axis_1e-16_ohm_m2": 166}, "structure": {"cell": {"a": 6.246, "b": 3.7, "c": 7.087, "beta": 90.41}, "sites": [["Hf", "1a", 0, 0, 0], ["Ti", "1a", 0.4944, 0, 0.1355], ["Ti", "1b", 0.9365, 0.5, 0.6258], ["Ni", "1a", 0.0861, 0, 0.376], ["Ni", "1a", 0.6043, 0, 0.7534], ["Ni", "1b", 0.3156, 0.5, 0.8752], ["Ni", "1b", 0.8345, 0.5, 0.2565], ["As", "1a", 0.2326, 0, 0.6783], ["As", "1a", 0.7012, 0, 0.438], ["As", "1b", 0.2261, 0.5, 0.215], ["As", "1b", 0.696, 0.5, 0.9372]], "relaxed_in": "r²SCAN", "starting_structure": "a calculated one from the Open Quantum Materials Database"}, "ground_state": {"method": "r²SCAN", "program": "dft", "energy_above_hull_meV_per_atom": 11, "magnetic_order": "none"}, "notes_on_the_results": {"notes": ["The plasma frequency is 1.19 eV along b, 1.01 at 15° from [101] and 0.76 at 22° from [10−1], with a root mean square of 1.00. On their own k-mesh, these sums have 0.16 states per eV and atom at the Fermi level.", "The resistivity times λ is 64.9 × 10⁻¹⁶ Ω m² along b, 104 at 15° from [101] and 166 at 22° from [10−1], with a harmonic mean of 96.6.", "In this method it has few carriers, whose number rests on a slight overlap of the bands, so these figures are only rough.", "The remaining notes are on the crystal's structure and ground state.", "The crystal lies 11 meV per atom above another structure of this formula, one from OQMD in space group Pm too but with its atoms arranged differently."]}, "run_times": {"this_property": ["r²SCAN single point with band energies, 5 runs (11 atoms, 280 k-points): from 20 s (bands at 130 k-points) to 57 s (bands at 910 k-points) on 16 vCPUs (AMD EPYC), summing to 3.0 min.", "BoltzTraP2, band interpolation and Boltzmann transport, 3 runs (11 atoms): from 4 s (4 bands, 342 irreducible k-points) to 6 s (5 bands, 910 irreducible k-points) on 4 vCPUs (Intel Xeon), summing to 15 s.", "Together these used 49 vCPU-minutes."]}}